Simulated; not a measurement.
{"formula": "Cr23C6", "space_group": "Fm-3m", "property": "phonon-limited electrical resistivity", "method": {"name": "An attempt at harmonic phonons and their coupling to each spin's electrons by linear response in PBEsol, without spin–orbit coupling", "program": "dft", "known_error": "It leaves out magnons and disorder of the spins, and in our tests it gave 0.24 to 0.79 times the measured resistivities of seven magnets that are ordered at 300 K, and Fe's current a polarisation of 21%, against 77% measured in a film (arXiv:2412.20531)."}, "notes": ["It's in PBEsol since we don't run r²SCAN's linear response on magnets.", "The remaining notes are on the crystal's structure and ground state.", "r²SCAN puts the magnetic metals Cr, Fe and Co too low in energy beside many of their compounds, so one that has been made can seem unstable, most of all where that element is among its competing phases.", "r²SCAN can give a metal moments that are too large, or that the real one lacks, and can choose the wrong order."], "caution": "The crystal's structure or ground state is in some doubt; see the notes after the results.", "values": {"resistivity_300K_microohm_cm": null}, "structure": {"cell": {"a": 10.715}, "sites": [["Cr", "4a", 0, 0, 0], ["Cr", "8c", 0.25, 0.25, 0.25], ["Cr", "32f", 0.3824, 0.3824, 0.3824], ["Cr", "48h", 0, 0.17, 0.17], ["C", "24e", 0.2733, 0, 0]], "relaxed_in": "r²SCAN", "starting_structure": "a measured one from the Crystallography Open Database"}, "ground_state": {"method": "r²SCAN", "program": "dft", "energy_above_hull_meV_per_atom": 95, "magnetic_order": "ferrimagnetic", "kind_of_order_is_decided_in_this_method": false}, "notes_on_the_results": {"notes": ["No value is given. PBEsol loses its moments, so the response would be of another state than the ground state's. Either state may be the real one.", "The remaining notes are on the crystal's structure and ground state.", "The magnetic order is undecided, since most of the net moment is that of Cr spins, alone or in chains or layers, on which the other spins' couplings largely cancel, and no order was obtained that differs only in that these alternate.", "In its magnetic order, a distortion strains the crystal by up to 0.3% and shifts atoms by up to 0.07 Å, which is averaged out in the structure that is given."]}, "run_times": {"this_property": ["PBEsol single point (29 atoms, 3×3×3 k-mesh, spin-polarised): 3.8 min on 4 vCPUs (Intel Xeon).", "PBEsol single point (29 atoms, 300 k-points, spin-polarised): 3.8 min on 16 vCPUs (Intel Xeon).", "PBEsol relaxation, 2 runs (29 atoms): 42 s (300 k-points, 2 steps) and 2.6 min (5×5×5 k-mesh, 7 steps) on 16 vCPUs (Intel Xeon).", "Together these used 2.2 vCPU-hours."]}}